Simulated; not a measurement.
{"property": "capture of carriers at a defect's level", "host": "4H-SiC", "formula": "SiC", "space_group": "P6_3mc", "defect": "B on a site of C next to Ge on a site of Si", "symbol": "B_C–Ge_Si", "level": "(+1/0)", "lies_on": "the hexagonal site of Si and the quasi-cubic site of C", "series": ["Capture at the levels of B_C–Ge_Si in 4H-SiC", "Capture at the (+1/0) level of B_C in 4H-SiC, alone and with a neighbouring defect", "Capture at the (+1/0) level of Ge_Si in 4H-SiC, alone and with a neighbouring defect"], "method": "Every value is calculated by DFT, and not measured, in our plane-wave PAW DFT code. Each is under its method's name: the screened hybrid HSE06; DD-r²SCAN, which is r²SCAN with a share of 1/ε∞ = 0.151 of unscreened exact exchange; the middle-range hybrid HISS; or plain r²SCAN, whose gap is too narrow. The cell has 160 sites, on r²SCAN's lattice, with a shifted 2×2×2 k-mesh and smooth cutoffs centred on 390 eV (HSE06, DD-r²SCAN, HISS and r²SCAN). Each charge's start came from a search of many sites, shapes and spins in r²SCAN and HSE06, on an earlier build. HSE06 relaxed those starts. To find two states that a downhill path joins, one charge's structure is then given the other charge and relaxed. Each method relaxed both states at those spins, and followed each along the line through the minima, with closed shells kept unpolarised. Lower electronic states were searched for at both minima's structures, and not at the other points. The points take a looser SCF tolerance than the default, which moved a test's energy by under 0.2 meV. Where the carrier leaves its orbital on the defect, the difference of the two curves is extended as a straight line. Levels have Kumagai and Oba's correction (Phys. Rev. B 89, 195205), and count from that method's own band edges. The ions beyond the cell are added, as a second vibration that a point charge displaces, to the relaxation energies, Huang–Rhys factors, light, barriers and cross-sections. Cross-sections follow Alkauskas, Yan and Van de Walle (Phys. Rev. B 90, 075202), on each method's anharmonic curves. All take HSE06's electron–phonon coupling with the bands within 26 meV of the edge, uncorrected for the cell's charge, and a point charge's Sommerfeld factor at HSE06's harmonic mean mass. That analysis is by our own code. There is no spin–orbit coupling, dispersion term, vibrational entropy or narrowing of the gap by vibrations.", "lab_check": {"result": "This kind missed most of the marks that were set before it was compared with measurements. Only its levels passed. The figures are HSE06's, mostly for Si, Ge and GaN, and no gate oxide or silicon nitride was checked.", "levels": "Passed in HSE06 and DD-r²SCAN, and missed in the other two. 55 of 57 were found, and missed by 0.13 eV on average (10% of the gap), and by up to 0.67. DD-r²SCAN's missed by 0.13, HISS's by 0.18 and r²SCAN's by 0.28. Differences within a host missed by 0.14 eV, which is 90% of their mean size, though those over 0.2 eV had the right sign in 93% of pairs. The only three in oxides (Ga₂O₃ and ZnO) were all about 0.4 eV too shallow (34 to 71% of their depth). HSE06's gaps of GaN and AlN are 8% too narrow, and the other hybrids' 5 to 16% too wide. Oxides' gaps may be further off.", "relaxation_energies": "Missed. 20 were too large by 0.17 eV on average (53% of the measured mean), as an offset and not a factor, and the other hybrids' were larger still. In GaN about 0.07 eV of that comes from how the measured ones are defined. Changes within a host were good to 28%, and those over 0.1 eV had the right sign in 96% of pairs. Ten phonon energies were 37% too low, largely as they leave out the ions beyond the cell.", "light": "Missed. All 16 energies were too low, by 0.45 eV on average (17%; DD-r²SCAN's missed by 12% and HISS's by 11%) and by up to 1.3 in ZnO, though changes over 0.2 eV within a host all had the right sign. Ten widths in GaN were within 11% on average, but their order was unreliable.", "cross_sections": "Missed badly. 30 of 44 got a value. The 16 that release under three times their relaxation energy were off by a median factor of 10, and by up to 10⁵. The other 14 were off by a median factor of about 6,000, and by up to 10¹⁰ or more, nearly all too low, as were all 7 at attractive centres.", "barriers": "Missed. The cross-sections' own had a value for only 11, which missed by 0.02 eV on average, or as much as their size. Of the 16 classical barriers on the curves, 8 were under 0.1 eV, and the rest were 0.12 to 2.3 eV. So a high barrier or a small cross-section here doesn't show that the real capture is slow."}, "known_error": "A random sample, of 69 levels of 25 defects, was repeated in HSE06 in a cell about twice as large, at one k-point. In gaps over 2 eV the levels moved by 0.3% of the gap on average, the relaxation energies by 1.5% of their mean and the barriers by 5% of theirs. In narrower gaps those were 1.3%, 7% and 27%, the last mostly in a few cases. Cross-sections typically moved under twofold, but at worst by over 10⁵ (in Ge). By the later, fuller set of those repeats, about one in nine distances between the minima, and one in seven Huang–Rhys factors, moved by 10% or more. Searching 26 crossings in all coordinates changed their barriers by about 20% of their mean, and lowered 5 by over 0.1 eV. In a small cell, VASP's HSE06 repeated 172 sums of the two relaxation energies to 0.3% of their mean in the wider gaps, and to 0.5% in the narrower. In one more it ended in another electronic state, and was 55% higher. A barrier that rests on an extended curve is rough. Searching 61 defects again, with three times the random moves, found a lower state at 7 of their 183 stable charges (4%).", "definitions": "Q is the mass-weighted distance along the straight line from the higher charge's minimum (x = 0) to the lower's (x = 1). A charge's relaxation energy is its energy at the other's structure above its own minimum. Its phonon energy is from the cell's curvature along Q about that minimum, and its Huang–Rhys factor counts the phonons in its relaxation. A barrier on the curves is the least classical energy at which the two states meet, with the carrier at its band's edge. Tunnelling or a crossing off the line can make a real activation energy far lower, and a repulsive centre's field adds to it. Marcus's is (released − λ)²/4λ, for the mean relaxation energy λ, where the two are within twofold. A capture is inverted if it releases more than the final charge's relaxation energy. Light's energies are vertical ones, between the level and that band's edge. They're given where they lie in the gap and both charges keep the carrier on the defect, and don't show that it glows. A width is at half height, for a Gaussian. It takes one vibration along the line for all those in the cell, and so is narrower than they would give wherever soft and stiff ones both take part. A cross-section is for direct capture by many phonons alone, into one final structure, and is the coefficient over √(3kT/m), with the density-of-states mass. It leaves out capture through excited or hydrogen-like states, other vibrations, Auger capture and light, so a real one can be far larger. The carrier is taken to be in its band, though many oxides trap holes by themselves. A host's atom between the sites, with an empty site beside it, has sometimes just swung aside by about 1 Å, with its bonds whole. A small v is a vacancy.", "notes_with_values_in_HSE06_unless_they_name_another_method": ["Some of these results are doubtful; see the notes after them."], "band_gap_eV": {"HSE06": 3.14, "DD-r²SCAN": 3.5, "HISS": 3.68, "r²SCAN": 2.61}, "level_above_valence_band_eV": {"HSE06": 0.1, "DD-r²SCAN": 0.24, "HISS": 0.26, "r²SCAN": -0.08}, "distance_between_the_minima_u½Å": {"HSE06": 0.73, "DD-r²SCAN": 0.73, "HISS": 0.85, "r²SCAN": 0.62}, "longest_move_of_an_atom_Å": {"HSE06": 0.07, "DD-r²SCAN": 0.07, "HISS": 0.08, "r²SCAN": 0.05}, "part_of_each_relaxation_energy_from_ions_beyond_the_cell_eV": 0.09, "states": [{"charge": 1, "net_spin_μB": 2, "structure_in_HSE06": "One B lies on a 4-fold site of C, with 3 Si at 1.92 to 2.01 Å and 1 Ge at 2.05 Å. One Ge lies on a 4-fold site of Si, with 3 C at 1.93 to 1.95 Å and 1 B at 2.05 Å. Those two atoms are 2.05 Å apart.", "relaxation_energy_eV": {"HSE06": 0.26, "DD-r²SCAN": 0.27, "HISS": 0.37, "r²SCAN": 0.15}, "phonon_energy_meV": {"HSE06": 54, "DD-r²SCAN": 55, "HISS": 58, "r²SCAN": 43}, "Huang_Rhys_factor": {"HSE06": 4.0, "DD-r²SCAN": 4.0, "HISS": 5.6, "r²SCAN": 2.2}}, {"charge": 0, "net_spin_μB": 1, "structure_in_HSE06": "One B lies on a 4-fold site of C, with 3 Si at 1.92 to 1.93 Å and 1 Ge at 2.07 Å. One Ge lies on a 4-fold site of Si, with 3 C at 1.94 to 1.95 Å and 1 B at 2.07 Å. Those two atoms are 2.07 Å apart.", "relaxation_energy_eV": {"HSE06": 0.35, "DD-r²SCAN": 0.36, "HISS": 0.46, "r²SCAN": 0.22}, "phonon_energy_meV": {"HSE06": 65, "DD-r²SCAN": 66, "HISS": 69, "r²SCAN": 55}, "Huang_Rhys_factor": {"HSE06": 4.7, "DD-r²SCAN": 4.8, "HISS": 6.2, "r²SCAN": 3.2}}], "electron_capture": {"reaction": "B_C–Ge_Si(+1) + e⁻ → B_C–Ge_Si(0)", "centre": "attractive", "energy_released_eV": {"HSE06": 3.04, "DD-r²SCAN": 3.26, "HISS": 3.42, "r²SCAN": 2.69}, "barrier_rests_on_an_extended_curve_in": "HSE06, DD-r²SCAN, HISS and r²SCAN", "barrier_on_the_curves_eV": {"HSE06": "over 2.5", "DD-r²SCAN": "over 2.5", "HISS": "over 2.5", "r²SCAN": "over 2.5"}, "Marcus's_barrier_eV": {"HSE06": "over 2.5", "DD-r²SCAN": "over 2.5", "HISS": "over 2.5", "r²SCAN": "over 2.5"}, "emitted_light_eV": {"HSE06": 2.69, "DD-r²SCAN": 2.91, "HISS": 2.96, "r²SCAN": 2.46}, "its_width_at_0_K_eV": {"HSE06": 0.4, "r²SCAN": 0.3}, "doubts_on_the_cross_section": "In HSE06 the capture releases over three times its relaxation energy, where one vibration gives far too little, and other routes usually take over. An attractive centre often captures much faster through its hydrogen-like states.", "direct_multiphonon_cross_section_at_300_K_cm²": {"HSE06": "under 1e-24", "DD-r²SCAN": "under 1e-24", "HISS": "under 1e-24", "r²SCAN": "under 1e-24"}, "in_HSE06": {"coupling_eV_per_u½Å": 0.0088, "coupling_taken_at": "B_C–Ge_Si(0)", "Sommerfeld_factor_at_300_K": 9.5}}, "hole_capture": {"reaction": "B_C–Ge_Si(0) + h⁺ → B_C–Ge_Si(+1)", "centre": "neutral", "energy_released_eV": {"HSE06": 0.1, "DD-r²SCAN": 0.24, "HISS": 0.26, "r²SCAN": -0.08}, "barrier_on_the_curves_eV": {"HSE06": 0.03, "DD-r²SCAN": 0.0, "HISS": 0.01}, "Marcus's_barrier_eV": {"HSE06": 0.03, "DD-r²SCAN": 0.0, "HISS": 0.02, "r²SCAN": 0.09}, "absorbed_light_that_frees_the_carrier_eV": {"HSE06": 0.45, "DD-r²SCAN": 0.59, "HISS": 0.72, "r²SCAN": 0.14}, "doubts_on_the_cross_section": "A value over 2.6e-14 cm² passes what s-wave scattering allows at 300 K, so it only shows that the capture is very fast.", "direct_multiphonon_cross_section_at_300_K_cm²": {"HSE06": 3.5e-14, "DD-r²SCAN": 8.6e-14, "HISS": 7e-14, "r²SCAN": 6.8e-16}, "its_range_among_the_hybrids_in_decades": 0.4, "in_HSE06": {"coupling_eV_per_u½Å": 0.18, "coupling_taken_at": "B_C–Ge_Si(+1)", "Sommerfeld_factor_at_300_K": 1.0, "coefficient_at_300_K_cm³_per_s": 3.2e-07, "cross_section_cm²": {"150 K": 5.2e-14, "450 K": 2.7e-14}, "its_activation_energy_near_300_K_eV": -0.02}}, "agreement_between_methods": {"the_level_lies": {"in the gap's lower half": "HSE06, DD-r²SCAN and HISS", "outside the gap": "r²SCAN"}, "the_lower_barrier_on_the_curves_is": {"the hole's": "HSE06, DD-r²SCAN, HISS and r²SCAN"}, "the_electron's_capture_is": {"inverted": "HSE06, DD-r²SCAN, HISS and r²SCAN"}, "the_hole's_capture_is": {"not inverted": "HSE06, DD-r²SCAN, HISS and r²SCAN"}, "range_of_λ_among_the_hybrids_as_percent_of_its_mean": 32}, "atoms_in_HSE06": {"orbital_that_takes_the_carrier": "By Löwdin's projections at x = 0.5 and one k-point, which can make like atoms differ, it has 26% on B1 (mostly p), 7% on Si3 (mostly p), 6% on Si2 (mostly p), 6% on C5 (mostly p) and 6% on C6 (mostly p), and 13% on the half of the atoms that is furthest from the defect.", "bonds_and_near_distances_that_change_most_Å_from_+1_to_0": ["Si3–B1 2.011 → 1.926", "Si2–B1 2.009 → 1.933", "Si4–C5 1.901 → 1.867", "Si3–C7 1.862 → 1.895", "Si5–C6 1.901 → 1.869", "Si2–C4 1.877 → 1.907"], "columns": "atom | place at x = 0, in Å from the defect's middle | move to x = 1, in Å | moments at x = 0 and 1, in μB | Bader charges likewise", "nearest_atoms": ["B1 | 0.00 -0.95 -0.39 | -0.01 -0.06 0.04 | 0.45 0.22 | -1.81 -2.17", "Ge1 | 0.00 0.95 0.39 | 0.01 -0.02 -0.02 | 0.15 0.15 | 1.34 1.34", "Si1 | 0.00 -0.90 -2.31 | 0.00 0.01 0.04 | 0.04 0.03 | 2.77 2.74", "C1 | 0.00 0.90 2.32 | 0.00 -0.01 -0.01 | 0.03 0.04 | -2.52 -2.52", "C2 | 1.60 1.80 -0.33 | 0.00 0.00 0.00 | 0.07 0.04 | -2.48 -2.52", "C3 | -1.60 1.80 -0.33 | 0.00 -0.01 0.00 | 0.08 0.06 | -2.48 -2.51", "Si2 | 1.62 -1.83 0.40 | -0.01 0.05 -0.03 | 0.14 0.05 | 2.67 2.71", "Si3 | -1.63 -1.84 0.40 | 0.02 0.04 -0.03 | 0.14 0.04 | 2.67 2.71", "C4 | 1.53 -3.57 -0.31 | 0.01 0.00 0.01 | 0.08 0.06 | -2.79 -2.81", "C5 | -3.09 -0.89 -0.31 | -0.04 -0.01 0.01 | 0.07 0.00 | -2.80 -2.86", "C6 | 3.08 -0.89 -0.30 | 0.04 -0.01 0.01 | 0.07 0.00 | -2.80 -2.86", "C7 | -1.55 -1.79 2.26 | -0.01 0.00 0.00 | 0.03 0.00 | -2.84 -2.86", "Si4 | -4.63 -1.79 0.33 | -0.01 0.01 0.00 | 0.02 0.00 | 2.85 2.86", "Si5 | 4.63 -1.79 0.34 | 0.01 0.01 -0.01 | 0.02 0.00 | 2.85 2.86"]}, "curves_in_HSE06": {"columns": "x | Q in u½Å | the cell's energy in eV above its own minimum, of B_C–Ge_Si(+1) | of B_C–Ge_Si(0). Brackets mark a point that the curve leaves out, as one charge's electrons are changing their state there or before it, and a dash one that wasn't obtained.", "points": ["-3.72 | -2.72 | 2.590 | –", "-2.71 | -1.98 | 1.394 | –", "-1.77 | -1.30 | 0.599 | –", "-0.87 | -0.64 | 0.145 | (0.597)", "0.00 | 0.00 | 0.000 | 0.261", "0.25 | 0.18 | 0.012 | 0.149", "0.50 | 0.37 | 0.046 | 0.067", "0.75 | 0.55 | 0.101 | 0.017", "1.00 | 0.73 | 0.175 | 0.000", "1.73 | 1.26 | (0.448) | 0.145", "2.47 | 1.80 | – | 0.608", "3.21 | 2.35 | – | 1.405", "3.98 | 2.92 | – | 2.602"]}, "host_crystal": {"primitive_cell_Å": ["3.0779 0.0000 0.0000", "-1.5390 2.6655 0.0000", "0.0000 0.0000 10.0772"], "supercell_matrix": [[0, 4, 0], [2, -1, -1], [-5, -2, 0]], "nearest_image_Å": 12.3, "means_over_directions_in_r²SCAN": {"optical_permittivity": 6.64, "static_permittivity": 10.0, "mean_longitudinal_optical_phonon_meV": 121}, "masses_of_one_band_and_valley_in_HSE06": {"electron": {"density_of_states": 0.35, "harmonic_mean": 0.34}, "hole": {"density_of_states": 1.6, "harmonic_mean": 0.68}}}, "notes_on_the_results": {"notes_with_values_in_HSE06_unless_they_name_another_method": ["In the search for starts B_C–Ge_Si(+1) had another spin within 0.1 eV, so its spin is undecided.", "In DD-r²SCAN and HISS the carrier changes its orbital on the defect between the minima. The curves keep to one orbital, so barriers beyond that change are less sure.", "In r²SCAN the level lies outside the gap, so one of the two charges would give up its carrier to a band."]}, "run_times": ["HSE06 relaxation and search for lower electronic states in our DFT code, 3 runs (160 atoms): 31 to 50 s each on one H100.", "HSE06 in our DFT code: both charges' relaxations, the points of both curves, and the searches for lower electronic states (160 atoms): 226 s on one H100.", "HSE06 relaxation of the perfect supercell, and band edges in the primitive cell, in our DFT code (160 atoms): 12 s on one H200.", "HSE06 electron–phonon couplings with the band edges in our DFT code (160 atoms): 127 s on one H100.", "DD-r²SCAN in our DFT code: both charges' relaxations, the points of both curves, and the searches for lower electronic states (160 atoms): 365 s on one H100.", "DD-r²SCAN relaxation of the perfect supercell, and band edges in the primitive cell, in our DFT code (160 atoms): 15 s on one H100.", "HISS in our DFT code: both charges' relaxations, the points of both curves, and the searches for lower electronic states (160 atoms): 285 s on one H100.", "HISS relaxation of the perfect supercell, and band edges in the primitive cell, in our DFT code (160 atoms): 33 s on one H200.", "r²SCAN in our DFT code: both charges' relaxations, the points of both curves, and the searches for lower electronic states (160 atoms): 1,192 s on 32 vCPUs (Intel Xeon 6975P-C).", "r²SCAN relaxation of the perfect supercell, and band edges in the primitive cell, in our DFT code (160 atoms): 17 s on 32 vCPUs (AMD EPYC)."]}